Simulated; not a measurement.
{"material": "amorphous SiO₂/largely crystalline HfO₂ with an oxide layer of 50% Cs and 50% Te", "family": "dipole layers between amorphous silica and largely crystalline hafnia", "design": {"dopant": "Te", "codopant": "Cs", "share": 50}, "added_cations_1e14_per_cm2": {"Cs": 3.63, "Te": 3.63}, "method": "Learned potentials made this structure. NEP89 quenched the two films, and PET-MAD relaxed them, and then, with every mass set to 25 u, melted the middle of the stack at 5000 K, held it at 3200 K for 4.5 ps, cooled it to 1400 K in 9 ps and then to 100 K, and relaxed it. r²SCAN at 500 eV (PAW, Γ point, dipole correction) then relaxed it for up to 12 steps, towards 0.12 eV/Å. Atoms tagged 0 stayed where the potentials put them, and those tagged 2 moved as one body. The undoped stacks' and crystalline oxides' values were calculated beforehand in the DFT code, with the same PAW files. A threshold shift is the vacuum step of a blank, which is the same stack with a layer of HfO₂, less this stack's.", "check_against_measurements": "This method missed its check: for six elements, differences between mean shifts were 0.32 V off, where 0.25 was allowed and predicting no change gives 0.44. That supports a large change's direction, and not its size. The other quantities are unchecked. No measured shift was compared for Cs. No measured shift was compared for Te.", "limits": "There is no silicon channel, gate metal or fixed charge, and the layer was put at the interface by hand. The potentials have no explicit long-range electrostatics. PET-MAD's energies favour large dipoles more than r²SCAN's do, so it probably exaggerates differences between layers. The slab's free faces can set its gap. The melt's height is fixed by an assumed volume for each oxide, which the added thickness mostly repeats.", "note": "This is one small glass. Its step scatters from glass to glass by 0.6 to 1.2 V, depending on the layer, so only the mean of many is a prediction. A state's shares are as the DFT code divides it among the atoms, and another division would give other shares.", "zero_of_the_shifts": "The blank only adds HfO₂ to HfO₂, which should shift nothing, yet its vacuum step lies 0.26 ± 0.05 V from that of the stack with no layer, for an unknown cause. So the zero of these shifts is unsure by about that much, and those from the blank were mostly more negative than the measured ones.", "threshold_shift_of_all_cells_V": {"mean": -1.445, "standard_error": 0.093, "cells": 127, "mean_from_the_stack_with_no_layer": -1.183}, "r2SCAN": {"vacuum_step_hafnia_less_silica_eV": -0.82, "slab_gap_eV": 2.677, "highest_filled_state_shares": {"O": 0.93, "Si": 0.05, "Hf": 0.0, "Te": 0.0, "Cs": 0.02}, "lowest_empty_state_shares": {"O": 0.46, "Si": 0.02, "Hf": 0.04, "Te": 0.47, "Cs": 0.01}, "threshold_shift_V": -0.519, "largest_force_left_eV_per_angstrom": 0.539, "dopants": {"Cs": {"effective_coordination_number": 4.86, "oxygen_bond_angstrom": 3.051, "share_of_its_oxygens_on_Si": 0.75, "share_of_its_oxygens_on_Hf": 0.35}, "Te": {"effective_coordination_number": 3.28, "oxygen_bond_angstrom": 1.931, "share_of_its_oxygens_on_Si": 0.31, "share_of_its_oxygens_on_Hf": 0.62}}, "Si_O_Si_bridges": 42, "oxygens_on_one_Si": 12, "O_O_bonds": 0}, "structure_from_the_learned_potentials": {"cell_angstrom": [10.5, 10.5, 31.0], "elements": "O Si O O O O Si O O O Si O O O Si O O Si O Si O Si O O O Si O Si Si O Si Si O O O O Si O O O O O Si O O O O O Si Si Si Si O O O O O O O O Si O O Si Si Si O O Si O Si O Hf O O O Hf Hf Hf O O O Hf Hf O O O Hf Hf O O Hf O O O O Hf O O Hf Hf Hf O O O O O O Hf O Hf O O O O O Hf O Hf Hf O Hf O Hf O O O O O O Hf O Hf O O O O O Hf Hf O O O O O O Te O Cs Cs Te O O O Cs Te O Te Cs O O O", "tags": "101011110110010110111010100010111101110000100001001010100100000101101100222222211122122112121111122112221122211121212121212121212211221212111211111111111111111111", "positions_angstrom": [[3.157, 0.969, 11.539], [9.276, 6.598, 9.117], [1.274, 10.055, 10.505], [2.996, 5.014, 5.4], [8.415, 3.181, 10.412], [8.707, 1.412, 14.308], [7.499, 6.719, 15.856], [7.501, 9.671, 13.783], [1.563, 6.036, 7.131], [8.623, 6.075, 10.505], [0.03, 0.414, 11.09], [9.256, 2.443, 7.685], [2.486, 1.594, 9.125], [5.453, 5.447, 10.227], [8.118, 1.306, 7.574], [7.587, 1.081, 11.839], [8.427, 6.094, 14.644], [5.619, 5.34, 8.671], [2.439, 0.781, 16.591], [2.679, 0.327, 10.125], [7.992, 4.636, 12.513], [3.418, 9.474, 7.654], [8.577, 2.766, 16.661], [8.483, 7.932, 8.599], [1.639, 2.605, 13.295], [4.455, 5.193, 6.103], [5.246, 6.572, 5.741], [1.819, 4.564, 6.468], [2.933, 2.468, 12.273], [4.248, 5.209, 7.761], [1.052, 1.641, 16.758], [0.939, 3.407, 10.563], [7.103, 3.862, 14.77], [10.464, 4.487, 11.311], [0.328, 7.123, 9.064], [9.876, 3.91, 14.165], [8.37, 0.356, 13.116], [9.851, 10.37, 12.486], [0.644, 3.569, 8.972], [4.739, 2.2, 7.817], [10.146, 8.079, 6.69], [4.772, 8.794, 7.079], [8.79, 1.275, 15.941], [6.522, 4.073, 8.152], [7.016, 1.912, 6.54], [3.622, 9.763, 9.257], [6.17, 6.789, 8.199], [4.238, 2.684, 13.154], [5.922, 2.996, 7.061], [5.887, 7.631, 6.826], [8.117, 1.578, 10.365], [8.675, 8.676, 7.173], [9.31, 0.49, 10.048], [8.685, 10.321, 7.222], [0.474, 1.958, 11.129], [0.257, 4.085, 6.365], [2.465, 3.141, 6.989], [10.256, 0.709, 16.346], [2.119, 8.528, 7.507], [7.323, 1.287, 8.988], [10.026, 3.853, 7.818], [3.101, 0.407, 6.921], [5.366, 3.873, 5.801], [1.023, 3.738, 14.332], [0.922, 7.451, 7.57], [8.845, 4.573, 11.153], [1.76, 5.121, 14.43], [9.201, 5.213, 8.218], [8.436, 4.577, 14.057], [2.482, 3.546, 11.078], [3.167, 1.871, 7.669], [7.318, 8.254, 6.336], [9.798, 2.425, 24.07], [8.444, 9.429, 25.531], [3.193, 5.925, 25.54], [8.443, 5.925, 25.532], [9.811, 5.924, 24.063], [7.142, 4.173, 25.169], [9.811, 9.426, 24.062], [9.334, 7.4, 20.003], [4.866, 6.317, 18.263], [6.986, 2.446, 21.798], [1.896, 7.675, 25.17], [7.148, 7.676, 25.162], [1.725, 5.942, 21.9], [8.385, 0.689, 23.58], [5.994, 2.427, 25.598], [0.362, 2.535, 20.107], [8.018, 7.603, 21.442], [3.135, 4.168, 23.589], [0.797, 2.326, 18.17], [1.889, 0.677, 25.177], [1.482, 0.624, 20.007], [7.015, 5.801, 21.652], [9.501, 5.85, 22.01], [3.866, 8.459, 19.616], [5.615, 9.595, 20.229], [0.741, 2.425, 25.6], [5.664, 4.173, 23.785], [5.538, 2.413, 20.386], [2.861, 4.208, 21.464], [4.559, 5.926, 24.068], [0.415, 4.173, 23.787], [6.003, 5.93, 25.59], [4.284, 2.424, 21.983], [7.074, 9.489, 21.665], [3.148, 7.678, 23.586], [5.663, 0.679, 23.786], [4.547, 2.427, 24.077], [9.545, 2.429, 21.888], [2.922, 0.678, 21.476], [4.276, 6.042, 21.675], [6.004, 9.424, 25.592], [4.304, 9.429, 21.884], [5.674, 7.677, 23.774], [6.399, 7.66, 20.093], [7.142, 0.678, 25.169], [1.131, 2.879, 15.722], [4.558, 9.427, 24.07], [6.632, 9.335, 15.654], [3.185, 2.428, 25.558], [2.815, 7.643, 21.388], [8.386, 4.166, 23.581], [8.196, 4.12, 21.446], [0.752, 5.929, 25.594], [1.798, 2.453, 21.611], [3.192, 9.428, 25.542], [4.265, 4.056, 19.972], [0.415, 0.68, 23.786], [3.134, 0.689, 23.591], [5.626, 5.72, 20.138], [1.705, 9.349, 21.642], [1.89, 4.172, 25.176], [8.435, 2.427, 25.549], [1.597, 7.308, 19.79], [0.426, 7.676, 23.777], [4.868, 2.447, 16.121], [8.398, 7.678, 23.576], [8.156, 0.743, 21.451], [0.253, 5.927, 20.41], [9.586, 9.489, 21.836], [0.751, 9.423, 25.593], [6.762, 0.787, 19.881], [7.418, 5.472, 16.955], [6.038, 7.287, 15.391], [8.196, 8.085, 16.318], [0.255, 9.621, 20.217], [4.275, 0.785, 19.991], [0.43, 7.945, 14.875], [2.747, 4.574, 17.316], [3.798, 1.312, 15.083], [1.513, 4.317, 19.94], [4.848, 10.231, 15.21], [5.622, 9.141, 17.771], [6.252, 8.357, 10.753], [6.861, 3.634, 16.657], [9.517, 0.724, 19.932], [4.148, 7.985, 17.796], [4.576, 5.514, 12.927], [9.538, 4.195, 19.948], [7.582, 0.373, 16.451], [6.772, 4.043, 19.784]]}, "structure_after_r2SCAN": {"cell_angstrom": [10.5, 10.5, 31.0], "elements": "O Si O O O O Si O O O Si O O O Si O O Si O Si O Si O O O Si O Si Si O Si Si O O O O Si O O O O O Si O O O O O Si Si Si Si O O O O O O O O Si O O Si Si Si O O Si O Si O Hf O O O Hf Hf Hf O O O Hf Hf O O O Hf Hf O O Hf O O O O Hf O O Hf Hf Hf O O O O O O Hf O Hf O O O O O Hf O Hf Hf O Hf O Hf O O O O O O Hf O Hf O O O O O Hf Hf O O O O O O Te O Cs Cs Te O O O Cs Te O Te Cs O O O", "tags": "101011110110010110111010100010111101110000100001001010100100000101101100222222211122122112121111122112221122211121212121212121212211221212111211111111111111111111", "positions_angstrom": [[3.352, 1.007, 11.486], [9.276, 6.598, 9.117], [1.361, 10.098, 10.547], [2.996, 5.014, 5.4], [8.482, 3.215, 10.377], [9.006, 1.527, 14.263], [8.441, 6.739, 15.917], [7.759, 9.782, 13.868], [1.563, 6.036, 7.131], [8.661, 6.081, 10.523], [0.121, 0.489, 11.07], [9.256, 2.443, 7.685], [2.486, 1.594, 9.125], [5.477, 5.463, 10.223], [8.118, 1.306, 7.574], [7.731, 1.128, 11.861], [8.992, 6.198, 14.46], [5.619, 5.34, 8.671], [3.125, 0.881, 15.965], [2.756, 0.359, 10.136], [8.272, 4.557, 12.572], [3.418, 9.474, 7.654], [9.35, 2.798, 16.664], [8.483, 7.932, 8.599], [2.034, 2.624, 13.29], [4.455, 5.193, 6.103], [5.246, 6.572, 5.741], [1.819, 4.564, 6.468], [3.239, 2.564, 12.166], [4.248, 5.209, 7.761], [1.785, 1.692, 16.455], [1.049, 3.434, 10.543], [7.7, 4.001, 14.96], [10.592, 4.555, 11.254], [0.328, 7.123, 9.064], [10.362, 3.948, 14.119], [8.576, 0.444, 13.123], [9.985, 10.394, 12.447], [0.644, 3.569, 8.972], [4.739, 2.2, 7.817], [10.146, 8.079, 6.69], [4.772, 8.794, 7.079], [9.449, 1.361, 15.839], [6.522, 4.073, 8.152], [7.016, 1.912, 6.54], [3.622, 9.763, 9.257], [6.17, 6.789, 8.199], [4.608, 2.875, 12.845], [5.922, 2.996, 7.061], [5.887, 7.631, 6.826], [8.177, 1.612, 10.347], [8.675, 8.676, 7.173], [9.412, 0.579, 10.004], [8.685, 10.321, 7.222], [0.557, 2.022, 11.188], [0.257, 4.085, 6.365], [2.465, 3.141, 6.989], [10.975, 0.835, 15.948], [2.119, 8.528, 7.507], [7.323, 1.287, 8.988], [10.026, 3.853, 7.818], [3.101, 0.407, 6.921], [5.366, 3.873, 5.801], [1.518, 3.837, 14.272], [0.922, 7.451, 7.57], [8.973, 4.577, 11.133], [2.247, 5.224, 14.215], [9.201, 5.213, 8.218], [8.932, 4.623, 14.037], [2.602, 3.566, 10.971], [3.167, 1.871, 7.669], [7.318, 8.254, 6.336], [11.102, 1.997, 23.98], [9.747, 9.001, 25.441], [4.497, 5.497, 25.451], [9.747, 5.496, 25.442], [11.115, 5.496, 23.974], [8.446, 3.744, 25.08], [11.115, 8.998, 23.972], [10.642, 6.958, 19.899], [6.179, 5.816, 18.188], [8.277, 2.043, 21.675], [3.2, 7.246, 25.08], [8.452, 7.247, 25.072], [2.997, 5.491, 21.815], [9.689, 0.261, 23.49], [7.297, 1.999, 25.508], [1.632, 2.103, 20.011], [9.343, 7.168, 21.35], [4.439, 3.739, 23.499], [1.807, 1.958, 18.001], [3.192, 0.249, 25.088], [2.768, 0.226, 19.88], [8.307, 5.356, 21.591], [10.796, 5.428, 21.916], [5.225, 7.859, 19.628], [6.899, 9.14, 20.174], [2.045, 1.997, 25.51], [6.968, 3.744, 23.696], [6.822, 1.979, 20.288], [4.144, 3.763, 21.381], [5.863, 5.497, 23.978], [1.719, 3.744, 23.697], [7.307, 5.502, 25.5], [5.582, 1.985, 21.884], [8.385, 9.048, 21.591], [4.451, 7.249, 23.496], [6.967, 0.251, 23.696], [5.85, 1.998, 23.987], [10.843, 2.002, 21.78], [4.207, 0.251, 21.381], [5.557, 5.603, 21.644], [7.308, 8.996, 25.502], [5.585, 9.019, 21.815], [6.978, 7.249, 23.684], [7.743, 7.212, 20.02], [8.446, 0.25, 25.079], [1.697, 3.132, 15.744], [5.862, 8.999, 23.98], [7.445, 9.348, 15.893], [4.488, 2.0, 25.468], [4.093, 7.2, 21.314], [9.69, 3.738, 23.492], [9.491, 3.701, 21.356], [2.056, 5.5, 25.504], [3.083, 2.017, 21.527], [4.496, 9.0, 25.452], [5.553, 3.636, 19.904], [1.719, 0.251, 23.697], [4.438, 0.261, 23.501], [6.899, 5.316, 20.128], [2.986, 8.928, 21.506], [3.194, 3.744, 25.087], [9.739, 1.999, 25.459], [2.911, 6.832, 19.684], [1.729, 7.248, 23.687], [5.622, 2.328, 16.101], [9.702, 7.249, 23.486], [9.439, 0.307, 21.362], [1.548, 5.484, 20.312], [10.899, 9.054, 21.719], [2.055, 8.994, 25.503], [8.044, 0.344, 19.82], [8.755, 5.49, 16.993], [6.835, 7.187, 15.861], [9.17, 8.141, 16.151], [1.549, 9.205, 20.083], [5.552, 0.352, 19.903], [1.096, 7.928, 14.241], [3.746, 4.41, 17.181], [4.804, 1.109, 14.998], [2.804, 3.853, 19.834], [5.509, 9.976, 15.741], [6.815, 8.818, 17.934], [6.243, 8.354, 10.739], [7.771, 3.823, 16.859], [10.804, 0.28, 19.847], [5.464, 7.495, 17.759], [5.136, 5.508, 13.039], [10.817, 3.774, 19.855], [8.392, 0.404, 16.556], [8.051, 3.654, 19.626]]}, "run_times": ["melt and quench of 2 cells with the learned potential PET-MAD, 64 runs (162 atoms): 2,031 to 5,428 s each on 4 vCPUs (AMD EPYC, Intel Xeon).", "r²SCAN relaxation, 127 runs (162 atoms): 138 to 1,164 s each on 16 vCPUs (AMD EPYC, Intel Xeon).", "HSE06 single point, 4 runs (162 atoms): 661 to 1,314 s each on 16 vCPUs (AMD EPYC, Intel Xeon)."]}